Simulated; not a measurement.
{"formula": "KMoSbO5", "space_group": "P2_1/c", "property": "band gap under pressure", "method": {"name": "r²SCAN, from cells of slightly less and more volume with the shape and atoms relaxed, at 0 K", "program": "dft", "known_error": "In our tests of r²SCAN on nine mostly stiff crystals without moments, the gap's dE/d ln V was on average 1.0 eV from the measured one and its dE/dP 7 meV per GPa, though a soft crystal's error per GPa can be many times that."}, "notes": ["The slopes leave out spin–orbit coupling, which can change them.", "The remaining notes are on the crystal's structure and ground state.", "In a wide-gap oxide of Ti, V, Nb, Ta, Mo or W, the gap in r²SCAN is typically 0 to 15% below the measured edge of absorption, by our tests."], "structure": {"cell": {"a": 9.209, "b": 11.311, "c": 5.721, "beta": 107.58}, "sites": [["K", "4e", 0.1108, 0.1463, 0.0437], ["Mo", "4e", 0.2128, 0.5885, 0.0679], ["Sb", "4e", 0.4655, 0.1645, 0.7849], ["O", "4e", 0.0592, 0.6507, 0.14], ["O", "4e", 0.1643, 0.5685, 0.7532], ["O", "4e", 0.2622, 0.0537, 0.7179], ["O", "4e", 0.3577, 0.2385, 0.4668], ["O", "4e", 0.3796, 0.6805, 0.1668]], "relaxed_in": "r²SCAN", "starting_structure": "a calculated one from the Materials Project"}, "values": {"gap_slope_with_pressure_meV_per_GPa": -71.3, "gap_slope_with_log_volume_eV": 1.87, "least_direct_gap_slope_with_log_volume_eV": 2.27, "hydrostatic_bulk_modulus_GPa": 26.2}, "ground_state": {"method": "r²SCAN", "program": "dft", "energy_above_hull_meV_per_atom": 0, "band_gap_eV": 3.67, "band_gap_with_spin_orbit_eV": 3.67, "magnetic_order": "none"}, "notes_on_the_results": {"notes": ["With 2% less and more volume (steps of 0.02 in ln V), and the shape and atoms relaxed, the pressure changes by +0.55 and −0.50 GPa, which is a bulk modulus of 26.2 GPa. Each 1% of volume changes a by 0.05%, b by 0.55% and c by 0.38%, and the angles too.", "The r²SCAN gap changes by −37 meV when squeezed and by +38 meV when stretched, so dE/d ln V is 1.87 eV and dE/dP is −71.3 meV per GPa.", "The least direct gap changes by −44 meV when squeezed and by +46 meV when stretched, so its dE/d ln V is 2.27 eV and its dE/dP is −86.5 meV per GPa."]}, "run_times": {"this_property": ["r²SCAN relaxation in a fixed cell, 7 runs (32 atoms, 72 k-points): from 31 s (4 steps) to 4.1 min (6 steps) on 16 vCPUs, summing to 11 min.", "r²SCAN single point with band energies, 3 runs (32 atoms, bands at 33 k-points): from 10 s (24 k-points) to 21 s (20 k-points) on 16 vCPUs, summing to 49 s.", "Together these used 3.2 vCPU-hours."]}}